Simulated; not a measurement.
{"formula": "CsSrIrCl6", "space_group": "P312", "property": "spin–orbit splittings at the band edges", "method": {"name": "r²SCAN with spin–orbit coupling", "program": "dft", "known_error": "In our tests on 11 semiconductors with no atom heavier than tellurium, r²SCAN's split-off energies were typically 5% under the measured ones (in Carrier and Wei, arXiv:cond-mat/0403409), while its gaps are usually too narrow, and its spin splittings have had only one test against measurement (Sakano et al., arXiv:1205.3005)."}, "notes": ["The bands, and so the gap, were made self-consistent with spin–orbit coupling, with no atom moved.", "Coordinates of k are in the reciprocal axes of the conventional cell.", "The remaining notes are on the crystal's structure and ground state.", "In our tests on compounds of Rh, Ir, Pd, Pt or Au with oxygen or a halogen, the gap in r²SCAN+rVV10 was typically 30 to 50% narrower than HSE06's, which may itself be too wide.", "With spin–orbit coupling a gap in r²SCAN+rVV10 is usually too narrow, so it needn't be nearer the real one than the gap without."], "structure": {"cell": {"a": 6.84, "c": 7.5}, "sites": [["Cs", "1a", 0, 0, 0], ["Sr", "1d", "1/3", "2/3", 0.5], ["Ir", "1f", "2/3", "1/3", 0.5], ["Cl", "6l", 0.3891, 0.0565, 0.6885]], "relaxed_in": "r²SCAN+rVV10", "starting_structure": "a calculated one from the Alexandria database"}, "values": {"r²SCAN_gap_without_the_coupling_eV": 2.62, "r²SCAN_gap_with_the_coupling_eV": 2.38, "valence_top_at": "near k = (0.5, −0.25, 0.33)", "conduction_bottom_at": "near k = (0.67, −0.33, 0.17)", "valence_split_off_energy_eV": 0.6, "valence_spin_splitting_meV": 14, "conduction_spin_splitting_meV": 4}, "ground_state": {"method": "r²SCAN+rVV10", "program": "dft", "energy_above_hull_meV_per_atom": 89, "magnetic_order": "none"}, "notes_on_the_results": {"notes": ["Without the coupling, the valence edge at L has three levels within 226 meV. With it, the second pair of levels there lies 530 meV lower than the first, and the third 714 meV lower. That fits one threefold level which the crystal field has split, with a split-off energy of 601 meV, though the levels' orbitals weren't examined. The coupling has the reverse of its sign in p orbitals, so papers often give this energy a minus sign.", "Without the coupling, the conduction edge isn't a threefold level that lies clear of the other bands, so it gets no split-off energy.", "Spins at the valence edge: the band's two branches lie 14 meV apart. The edge is a valley away from the k-points at which time reversal makes them meet, so it has no linear coefficient. Of such points the band comes nearest to the edge at L, 11 meV lower, near which its branches part by 2αk, with α of 0.07 eV Å along [2 1 0], under 0.05 roughly along [0 3 2], and next to nothing at right angles to both.", "Spins at the conduction edge: the band's two branches lie 4.1 meV apart. The edge is a valley away from the k-points at which time reversal makes them meet, so it has no linear coefficient. Of such points the band comes nearest to the edge at L, 40 meV higher, near which its branches part by 2αk, with α of 0.10 eV Å along [0 1 −1] and next to nothing across it."]}, "run_times": {"this_property": ["r²SCAN single point, 2 runs (9 atoms): 11 s (48 k-points) and 23 s (150 k-points) on 4 vCPUs (Intel Xeon).", "r²SCAN single point with band energies, 3 runs (9 atoms, 48 k-points): from 17 s (bands at 11 k-points) to 29 s (bands at 39 k-points) on 4 vCPUs (Intel Xeon), summing to 71 s.", "r²SCAN+SOC single point with band energies (9 atoms, 48 k-points, with a search for the band edges over many further k-points): 26 s on 16 vCPUs (Intel Xeon).", "Together these used 14 vCPU-minutes."]}}